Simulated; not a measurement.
{"formula": "NaScSi2O6", "space_group": "C2/c", "property": "infrared spectrum", "method": {"name": "r²SCAN, from the harmonic vibrations at Γ and the Born charges", "program": "dft", "known_error": "In our tests of r²SCAN on 200 measured infrared and Raman lines of 41 crystals, half of the frequencies were within 1.6% and nine in ten within 7%, soft ones worst, but no intensity was compared with a measurement."}, "notes": ["By symmetry, the optical modes are 14Ag + 16Bg, seen in Raman spectra alone; and 13Au + 14Bu, seen in infrared spectra alone.", "Only a few kinds of bond are examined in naming a mode's motion, so it may also stretch others.", "The lines are at their harmonic, transverse frequencies. Stability away from Γ wasn't calculated. Intensities are areas, averaged over directions and for a mole of the formula as it's written. A relative one has the largest as 100, and is null where symmetry forbids the line. Brackets give the direction of the field that is absorbed. Only the main shares of the kinetic energy are given.", "The remaining notes are on the crystal's structure and ground state.", "The gap in r²SCAN is typically 20 to 30% too narrow, by our tests."], "caution": "Some of these results are doubtful; see the notes after them.", "values": {"infrared_active_lines": 27, "strongest_line_cm-1": 901, "its_intensity_km_per_mol": 1425, "total_intensity_km_per_mol": 8355, "highest_polar_longitudinal_frequency_cm-1": 1150, "lines": [{"frequency_cm-1": 100, "symmetry": "Bg", "relative_intensity": null, "raman_active": true, "kinetic_energy": "Na 82%"}, {"frequency_cm-1": 109, "symmetry": "Bu (⊥ b)", "relative_intensity": 3, "raman_active": false, "kinetic_energy": "Na 66%, O 25%"}, {"frequency_cm-1": 123, "symmetry": "Ag", "relative_intensity": null, "raman_active": true, "kinetic_energy": "O 71%, Si 21%"}, {"frequency_cm-1": 136, "symmetry": "Bg", "relative_intensity": null, "raman_active": true, "kinetic_energy": "O 57%, Si 27%"}, {"frequency_cm-1": 149, "symmetry": "Bu (⊥ b)", "relative_intensity": 0, "raman_active": false, "kinetic_energy": "O 63%, Na 18%"}, {"frequency_cm-1": 169, "symmetry": "Ag", "relative_intensity": null, "raman_active": true, "kinetic_energy": "Na 51%, O 27%, Si 20%"}, {"frequency_cm-1": 170, "symmetry": "Bg", "relative_intensity": null, "raman_active": true, "kinetic_energy": "Sc 45%, O 43%"}, {"frequency_cm-1": 191, "symmetry": "Ag", "relative_intensity": null, "raman_active": true, "kinetic_energy": "O 70%, Si 29%"}, {"frequency_cm-1": 195, "symmetry": "Au (∥ b)", "relative_intensity": 1, "raman_active": false, "kinetic_energy": "O 62%, Sc 22%"}, {"frequency_cm-1": 197, "symmetry": "Au (∥ b)", "relative_intensity": 8, "raman_active": false, "kinetic_energy": "Na 82%"}, {"frequency_cm-1": 218, "symmetry": "Bg", "relative_intensity": null, "raman_active": true, "kinetic_energy": "Na 80%"}, {"frequency_cm-1": 220, "symmetry": "Bu (⊥ b)", "relative_intensity": 3, "raman_active": false, "kinetic_energy": "O 78%"}, {"frequency_cm-1": 222, "symmetry": "Ag", "relative_intensity": null, "raman_active": true, "kinetic_energy": "Na 33%, O 29%, Sc 26%"}, {"frequency_cm-1": 249, "symmetry": "Bu (⊥ b)", "relative_intensity": 6, "raman_active": false, "kinetic_energy": "Na 75%, O 19%"}, {"frequency_cm-1": 250, "symmetry": "Ag", "relative_intensity": null, "raman_active": true, "kinetic_energy": "O 51%, Sc 30%"}, {"frequency_cm-1": 268, "symmetry": "Bu (⊥ b)", "relative_intensity": 8, "raman_active": false, "kinetic_energy": "Sc 52%, O 30%"}, {"frequency_cm-1": 276, "symmetry": "Bg", "relative_intensity": null, "raman_active": true, "kinetic_energy": "O 64%, Sc 26%"}, {"frequency_cm-1": 277, "symmetry": "Au (∥ b)", "relative_intensity": 1, "raman_active": false, "kinetic_energy": "O 82%"}, {"frequency_cm-1": 292, "symmetry": "Bg", "relative_intensity": null, "raman_active": true, "kinetic_energy": "O 65%, Sc 18%"}, {"frequency_cm-1": 293, "symmetry": "Bu (⊥ b)", "relative_intensity": 24, "raman_active": false, "kinetic_energy": "O 62%, Sc 24%"}, {"frequency_cm-1": 311, "symmetry": "Bg", "relative_intensity": null, "raman_active": true, "kinetic_energy": "O 51%, Sc 30%, Si 18%"}, {"frequency_cm-1": 322, "symmetry": "Ag", "relative_intensity": null, "raman_active": true, "kinetic_energy": "O 83%"}, {"frequency_cm-1": 322, "symmetry": "Au (∥ b)", "relative_intensity": 0, "raman_active": false, "kinetic_energy": "O 81%"}, {"frequency_cm-1": 349, "symmetry": "Bg", "relative_intensity": null, "raman_active": true, "kinetic_energy": "O 77%"}, {"frequency_cm-1": 356, "symmetry": "Bg", "relative_intensity": null, "raman_active": true, "kinetic_energy": "O 78%, Sc 18%"}, {"frequency_cm-1": 364, "symmetry": "Au (∥ b)", "relative_intensity": 28, "raman_active": false, "kinetic_energy": "O 67%, Sc 24%"}, {"frequency_cm-1": 375, "symmetry": "Ag", "relative_intensity": null, "raman_active": true, "kinetic_energy": "O 72%"}, {"frequency_cm-1": 378, "symmetry": "Bu (⊥ b)", "relative_intensity": 13, "raman_active": false, "kinetic_energy": "O 70%, Sc 19%"}, {"frequency_cm-1": 384, "symmetry": "Ag", "relative_intensity": null, "raman_active": true, "kinetic_energy": "O 93%"}, {"frequency_cm-1": 386, "symmetry": "Au (∥ b)", "relative_intensity": 4, "raman_active": false, "kinetic_energy": "O 84%"}, {"frequency_cm-1": 392, "symmetry": "Bu (⊥ b)", "relative_intensity": 6, "raman_active": false, "kinetic_energy": "O 82%"}, {"frequency_cm-1": 447, "symmetry": "Bu (⊥ b)", "relative_intensity": 79, "raman_active": false, "kinetic_energy": "O 70%, Si 23%"}, {"frequency_cm-1": 470, "symmetry": "Au (∥ b)", "relative_intensity": 21, "raman_active": false, "kinetic_energy": "O 64%, Si 29%"}, {"frequency_cm-1": 470, "symmetry": "Bg", "relative_intensity": null, "raman_active": true, "kinetic_energy": "O 53%, Si 25%, Sc 21%"}, {"frequency_cm-1": 491, "symmetry": "Ag", "relative_intensity": null, "raman_active": true, "kinetic_energy": "O 81%, Si 19%"}, {"frequency_cm-1": 497, "symmetry": "Au (∥ b)", "relative_intensity": 2, "raman_active": false, "kinetic_energy": "O 68%, Si 25%"}, {"frequency_cm-1": 517, "symmetry": "Bg", "relative_intensity": null, "raman_active": true, "kinetic_energy": "O 89%"}, {"frequency_cm-1": 545, "symmetry": "Au (∥ b)", "relative_intensity": 12, "raman_active": false, "kinetic_energy": "O 92%"}, {"frequency_cm-1": 554, "symmetry": "Ag", "relative_intensity": null, "raman_active": true, "kinetic_energy": "O 53%, Si 36%"}, {"frequency_cm-1": 555, "symmetry": "Bu (⊥ b)", "relative_intensity": 13, "raman_active": false, "kinetic_energy": "O 51%, Si 31%, Sc 18%"}, {"frequency_cm-1": 565, "symmetry": "Bg", "relative_intensity": null, "raman_active": true, "kinetic_energy": "O 65%, Si 26%"}, {"frequency_cm-1": 633, "symmetry": "Bu (⊥ b)", "relative_intensity": 11, "raman_active": false, "kinetic_energy": "O 59%, Si 37%"}, {"frequency_cm-1": 665, "symmetry": "Ag", "relative_intensity": null, "raman_active": true, "kinetic_energy": "O 65%, Si 35%"}, {"frequency_cm-1": 730, "symmetry": "Au (∥ b)", "relative_intensity": 1, "raman_active": false, "kinetic_energy": "Si 87%", "motion": "stretches Si–O"}, {"frequency_cm-1": 747, "symmetry": "Bg", "relative_intensity": null, "raman_active": true, "kinetic_energy": "Si 84%, O 16%", "motion": "stretches Si–O"}, {"frequency_cm-1": 874, "symmetry": "Bg", "relative_intensity": null, "raman_active": true, "kinetic_energy": "O 78%, Si 22%", "motion": "stretches Si–O"}, {"frequency_cm-1": 875, "symmetry": "Au (∥ b)", "relative_intensity": 13, "raman_active": false, "kinetic_energy": "O 77%, Si 23%", "motion": "stretches Si–O"}, {"frequency_cm-1": 901, "symmetry": "Bu (⊥ b)", "relative_intensity": 100, "raman_active": false, "kinetic_energy": "O 60%, Si 40%", "motion": "stretches Si–O"}, {"frequency_cm-1": 944, "symmetry": "Bu (⊥ b)", "relative_intensity": 89, "raman_active": false, "kinetic_energy": "O 77%, Si 23%", "motion": "stretches Si–O"}, {"frequency_cm-1": 945, "symmetry": "Ag", "relative_intensity": null, "raman_active": true, "kinetic_energy": "O 76%, Si 24%", "motion": "stretches Si–O"}, {"frequency_cm-1": 966, "symmetry": "Ag", "relative_intensity": null, "raman_active": true, "kinetic_energy": "O 58%, Si 42%", "motion": "stretches Si–O"}, {"frequency_cm-1": 985, "symmetry": "Bg", "relative_intensity": null, "raman_active": true, "kinetic_energy": "O 59%, Si 41%", "motion": "stretches Si–O"}, {"frequency_cm-1": 1012, "symmetry": "Bu (⊥ b)", "relative_intensity": 30, "raman_active": false, "kinetic_energy": "O 65%, Si 35%", "motion": "stretches Si–O"}, {"frequency_cm-1": 1016, "symmetry": "Au (∥ b)", "relative_intensity": 89, "raman_active": false, "kinetic_energy": "O 63%, Si 37%", "motion": "stretches Si–O"}, {"frequency_cm-1": 1021, "symmetry": "Au (∥ b)", "relative_intensity": 20, "raman_active": false, "kinetic_energy": "O 90%", "motion": "stretches Si–O"}, {"frequency_cm-1": 1025, "symmetry": "Ag", "relative_intensity": null, "raman_active": true, "kinetic_energy": "O 73%, Si 27%", "motion": "stretches Si–O"}, {"frequency_cm-1": 1030, "symmetry": "Bg", "relative_intensity": null, "raman_active": true, "kinetic_energy": "O 88%", "motion": "stretches Si–O"}]}, "structure": {"cell": {"a": 9.862, "b": 9.043, "c": 5.357, "beta": 107.41}, "sites": [["Na", "4e", 0, 0.1985, 0.25], ["Sc", "4e", 0, 0.6041, 0.25], ["Si", "8f", 0.2088, 0.0872, 0.7541], ["O", "8f", 0.1186, 0.4206, 0.1467], ["O", "8f", 0.1403, 0.2482, 0.6918], ["O", "8f", 0.1496, 0.0068, 0.9777]], "relaxed_in": "r²SCAN", "starting_structure": "a measured one from the Crystallography Open Database"}, "ground_state": {"method": "r²SCAN", "program": "dft", "energy_above_hull_meV_per_atom": 0, "magnetic_order": "none"}, "notes_on_the_results": {"notes": ["The second strongest line, at 944 cm⁻¹, is 89% as strong as the strongest, so a small error could make them change places.", "The Born charges, as means over directions and each element's atoms, are 1.10 for Na, 3.70 for Sc, 3.44 for Si and −1.95 for O. A line's dipole needn't follow from the mean Born charges, since their principal values run from −3.31 to −1.20 for O."]}, "run_times": {"this_property": ["r²SCAN DFPT Γ-point phonons, permittivity and Born charges with their ground state (20 atoms, 45 k-points, further k-points of its own for the field's response): 31 s on 16 vCPUs (AMD EPYC)."]}}